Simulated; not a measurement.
{"what": "the C 1s XPS line, atom by atom", "series": ["the C 1s line in this stack, by the atom's bonds and depth, with typical atoms of the commonest and the most unlike bondings"], "stack": "SiO₂ on 3C-SiC(001)", "model": "The clean cell has 270 atoms and is 11.1 × 11.1 Å in the plane. It repeats 14 Å of 3C-SiC and 11 Å of amorphous SiO₂, with no vacuum. In the plane the 3C-SiC has r²SCAN's lattice constant (a = 4.357 Å). The film is one small, fully bonded network of about 2.2 g/cm³, which stands in for the glass. Interface 1 has 24 Si–O bonds to the film. Interface 2 has 25 Si–O bonds to the film. The cell is one of 48 networks that were annealed by switching bonds under a model of springs, with four H atoms on chosen sorts of site. The learned potential PET-MAD relaxed the lowest, and r²SCAN chose among eight for a low energy, a clean gap, a small field in the channel and a usual density. The cell was aged until 47 anneals and pushes with PET-MAD proposed nothing that r²SCAN put 0.01 eV lower. r²SCAN then relaxed its atoms and its period. A real interface has many local structures, and this is only one.", "method": "XPS binding energies by ΔSCF in VASP 6.6.1, with plane waves to 420 eV and PAW potentials, in the screened hybrid HSE06, the meta-GGA r²SCAN and the GGA PBEsol, each self-consistent. A binding energy is the total energy with one core electron taken from one atom, less the ground state's, with the atoms held. The valence electrons relax about the hole. The hole is spherical and has no spin, and the other core electrons are frozen, so there are no multiplets, spin–orbit splittings, satellites or widths. The structures were relaxed beforehand in our DFT code's HSE06. The runs have the one k-point (¼, ¼, ¼). The electron leaves the cell, and the hole's periodic images are removed by this study's own solution of Komsa and Pasquarello's model, with the layers' calculated optical permittivities. That leaves a lone hole at its nearest interface, with the thick layer on each side going on for ever, and with any layer of under 8.5 Å between them as it is. No layer has free carriers. The PAW files are C, H, O and Si_GW. VASP's warning from BRMIX comes once, as a charged cell's run starts from neutral atoms' densities, and is harmless there. Where mixing didn't settle, a run went on by direct minimisation, and any error from FEXCP is that first try's.", "known_errors": "Against measurements, this study's HSE06 values (r²SCAN's at metals) were off on average by 0.32 eV (28.4%) in 55 shifts of atoms at interfaces or defects (with the right sign in 50 of the 51 of 0.3 eV or more), 0.33 eV (12.1%) in 16 shifts between layers (with the right sign in 16 of the 16 of 0.3 eV or more) and 0.42 eV (42% of a typical shift of 1 eV) in 38 lines counted from another element's or from a metal's Fermi level. Our marks are 25% with nine right signs in ten for each of the first two groups, and 0.5 eV for the third. By those, the first misses. Without GeO₂'s values, whose miss led us to change Ge's PAW file, the first group was 0.29 eV (26.6%) off, and the first misses. 49 more measured values have no calculated one. A measured peak's assignment to a bonding is itself often inferred, and some were measured on another shell, as Ga's and Ge's 3d. As a test of the frozen core, HSE06's shifts between gas molecules were set against all-electron ΔSCF in PySCF: C 1s was, on average over 6 shifts, 0.09 eV (2%) off, mostly too large. In r²SCAN, a cell of twice the area moved six shifts in three clean stacks by up to 0.04 eV (4% of a shift of 1 eV), and a 4 × 4 mesh of k-points by up to 0.01. A shift between two layers includes this model's interface dipole. Its error can only be judged from the band offsets, which have the functional's own error too. In our DFT code's HSE06 its barrier for electrons from the valence edge of 3C-SiC into amorphous SiO₂, as a mean over its interfaces, is 0.64 eV (11%) under one laboratory's measurement.", "conventions": "A shift is positive where the binding energy is higher, and counts from a layer's mean line in the clean stack: C 1s from that of the 3C-SiC. A mean line is that of the layer's regular inner atoms, with their mean initial state and the mean screening of up to three of them. A shift's initial-state part is that of the core's Kohn–Sham level in the ground state, and its final-state part is the rest, which comes from how the hole is screened. Each binding energy is calculated as a difference from the same line in a gas, and put on an absolute scale by the measured C 1s at 290.91 eV in CH₄ (as given in Huang, J. Chem. Theory Comput., 20, 7990, 2024). A shift uses no measured value. The valence edge of 3C-SiC is its bulk's, at the layer's middle in the clean stack, in each functional's own bands, and a crystal's includes spin–orbit coupling. Its distance from this cell's last filled level is our DFT code's, with r²SCAN's for PBEsol. A measurement from the Fermi level is higher by that level's height over the edge. An IAO charge is an atom's charge in our DFT code's intrinsic atomic orbitals, in HSE06, without the hole. Atoms keep their numbers in the clean stack. A depth counts from the plane that divides two layers, which an interface's own atoms can lie on either side of. Both interfaces are 3C-SiC(001) under SiO₂.", "mean_lines": [{"line": "C 1s", "layer": "3C-SiC", "inner_atoms": 52, "of_which_a_hole_counts_in_the_mean": 1, "shift_eV": "the zero", "C 1s binding energy from the valence edge of 3C-SiC, eV": {"HSE06": 281.45, "r²SCAN": 281.73, "PBEsol": 282.2}, "standard_deviation_of_their_initial_state_shifts_in_PBEsol_eV": 0.06, "slope_of_the_layer's_initial_state_shifts_along_z_in_PBEsol_eV_per_nm": 0.02, "part of the line that is screening by the other layers, in the continuum model, eV": 0.05}], "atoms_with_a_hole": [{"atom": "C101", "place": "6.1 Å into the 3C-SiC from interface 1", "bonds_angstrom": {"Si113": 1.882, "Si86": 1.882, "Si90": 1.887, "Si116": 1.892}, "iao_charge": -1.05, "C 1s shift, eV": {"HSE06": 0.0, "r²SCAN": 0.0, "PBEsol": 0.0}, "parts_of_PBEsol's_shift_eV": {"initial_state": 0.0, "final_state": 0.0}}, {"atom": "C154", "place": "1.8 Å into the 3C-SiC from interface 1", "bonds_angstrom": {"Si163": 1.855, "Si139": 1.873, "Si141": 1.877, "Si167": 1.894}, "iao_charge": -1.12, "C 1s shift, eV": {"HSE06": 0.0, "r²SCAN": 0.01, "PBEsol": 0.0}, "parts_of_PBEsol's_shift_eV": {"initial_state": -0.18, "final_state": 0.18}}], "agreement_of_the_functionals_on_those_shifts": {"margin": 0.1, "all methods": {"on_each_atom's_sign": {"agree": 0, "disagree": 0, "too_close_to_tell": 2}, "on_each_pair's_order": {"agree": 0, "disagree": 0, "too_close_to_tell": 1}}, "r²SCAN against HSE06": {"on_each_atom's_sign": {"agree": 0, "disagree": 0, "too_close_to_tell": 2}, "on_each_pair's_order": {"agree": 0, "disagree": 0, "too_close_to_tell": 1}, "mean_difference": 0.005, "mean_absolute_difference_as_percent_of_the_mean_size": null, "mean_absolute_difference_in_changes_between_atoms_as_percent_of_their_mean_size": null}, "PBEsol against HSE06": {"on_each_atom's_sign": {"agree": 0, "disagree": 0, "too_close_to_tell": 2}, "on_each_pair's_order": {"agree": 0, "disagree": 0, "too_close_to_tell": 1}, "mean_difference": 0.0, "mean_absolute_difference_as_percent_of_the_mean_size": null, "mean_absolute_difference_in_changes_between_atoms_as_percent_of_their_mean_size": null}}, "PBEsol's initial-state shifts of all the C atoms, with no hole": [{"layer": "3C-SiC", "bonded_to": "four Si", "atoms": 78, "mean_eV": -0.03, "range_eV": [-0.5, 0.49]}], "median minutes for one hole on 32 CPUs, with each functional starting from the last one's orbitals": {"PBEsol": 2.5, "r²SCAN": 2.9, "HSE06": 17.0}, "run_times": ["single points of the ground state in VASP, in PBEsol, then r²SCAN, then HSE06 (270 atoms): 1,950 s on 32 vCPUs (AMD EPYC).", "single points with a core hole in VASP, in PBEsol, then r²SCAN, then HSE06, 2 runs (270 atoms): 1,144 to 1,544 s each on 32 vCPUs (AMD EPYC, Intel Xeon)."]}